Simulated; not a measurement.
{"subject": "Diffusion of one Mo adatom on Cu(111) with Si in a quarter of its top layer", "series": ["Adatoms on Cu(111) with Si in a quarter of its top layer, in which the adatom changes", "Mo adatoms on Cu(111), with a solute in a quarter of its top layer, in which the solute changes"], "substrate": "The cell has Cu₆₀Si₄ and one adatom, in 10.07 × 10.07 Å at 60°, and is 21.7 Å high. It was cut from the fcc crystal (a = 3.561 Å in r²SCAN+rVV10), with close-packed rows along x, and its lowest 32 atoms are held. The added element's arrangement is a chosen model, p(2×2), and wasn't compared with others, such as mixed, clustered or misfitted ones. The clean slab was relaxed in each semilocal method, also from one random shake, which found nothing lower by over 0.02 eV. No other reconstruction was tried, whatever the real face does.", "method": {"r²SCAN+rVV10": "Plane-wave PAW in the DFT code, with a cutoff of 450 eV (the middle of a smooth one), 3 × 3 k-points centred on Γ, Gaussian smearing of 0.15 eV extrapolated to zero, and a dipole correction. Spin is collinear, with a free moment. Each site and saddle is converged to 0.03 eV/Å on DFT's own forces, and each saddle's DFT curvature along its path is negative or nearly zero, unless a doubt says otherwise. Forces had an SCF tolerance of 1e-6 eV an atom, which is looser than the default. Each energy had the default, and the program's search for lower electronic states.", "PBEsol": "Converged in the same way at its own lattice constant (+0.1%), with a cutoff of 420 eV. Its points began at r²SCAN+rVV10's, and it had no search of its own for other sites or paths.", "RPBE": "Converged in the same way at its own lattice constant (+3.2%), with a cutoff of 420 eV. Its points began at r²SCAN+rVV10's, and it had no search of its own for other sites or paths.", "search": "The learned potential PET-MAD-S v1.6.0 and then PET-OMat-S v1.0.0, corrected to this case's 20 r²SCAN+rVV10 points, proposed the structures. From 10 unlike places it found 2 sites and traced 5 paths between sites, and 3 exchanges with one surface atom, of which DFT followed the lowest if it came within about 0.6 eV of the hops. Every energy here is DFT's, but which sites a saddle joins, and the stability of each point in other directions, rest on that corrected potential. An exchange that DFT didn't follow can still end far below the adatom's lowest site.", "left_out": "The energies have no zero-point or thermal part, and no spin–orbit coupling. The cell is neutral, and the surface has no defects but those named."}, "known_errors": ["No measurement on a strained, capped, alloyed or partly covered metal was compared. Against 87 measured barriers on flat faces, mostly of metals, r²SCAN+rVV10's median error is 26% (0.08 eV), more often too high than too low, which misses our mark of 20%. Between cases that share an adatom or a substrate and differ by over 0.1 eV, it has the right order in 169 of 186 pairs, with a mean error of 47% of the mean difference. The measurements have errors too, and those of different laboratories sometimes differ severalfold. On the 67 that all three have, the median errors are 25% in r²SCAN+rVV10, 26% in PBEsol and 19% in RPBE.", "Against 26 measured adsorption energies of metal atoms, nearly all on metals, r²SCAN+rVV10's median error is 26% (0.53 eV; always guessing the measured median gives 15%), and it binds too strongly in 21. That misses our mark of 10%.", "A harder search from other starts, begun on another potential, was made for 24 random cases of this sort. It changed none of 31 barriers by over 0.03 eV, and 2 more had a value in only one of the searches. Rearranged structures are only met by chance, and it met one over 0.1 eV below the usual search's lowest in 1 of those cases. In one its lowest site was 1.6 eV (20%) higher.", "In 15 random cases on flat metals, two more layers with a finer k-mesh and more vacuum changed barriers by a mean of 0.01 eV (2% of their mean size) and at most 0.03 eV, and adsorption energies by a mean of 0.04 eV (1% or less of their mean size) and at most 0.14 eV. In 1 case the larger cell gave no barrier. In one more the two cells' lowest sites were unlike structures, 2.8 eV apart.", "In 11 random cases on flat metals, a wider cell changed barriers by a mean of 0.01 eV (3% of their mean size) and at most 0.07 eV, and adsorption energies by a mean of 0.04 eV (1% of their mean size) and at most 0.11 eV. In one more the two cells' lowest sites were unlike structures, 1.1 eV apart."], "meanings": "An adsorption energy is from the clean slab and the free atom, and is negative where the atom binds. A barrier for hopping is the highest saddle on the lowest route that was found from the adatom's lowest site to a copy of it, less that site's energy. A structure counts as rearranged, and not as a site, if an atom of the slab has left its place, or if the adatom lies over 2 Å below where it would touch the slab from above (by covalent radii).", "energies_eV": {"barrier for hopping, in the easiest direction": {"r²SCAN+rVV10": 0.326, "PBEsol": 0.653, "RPBE": 0.569}, "adsorption energy": {"r²SCAN+rVV10": -2.521, "PBEsol": -3.196, "RPBE": -2.294}}, "agreement_between_methods": ["The barrier for hopping spans 0.327 eV among these 3 methods, or 63% of their mean size.", "The adsorption energy spans 0.902 eV among these 3 methods, or 34% of their mean size.", "They agree on the sign of each energy that more than one of them gives."], "rates_per_second": {"about": "At 25, 100, 250 and 400 °C, for crossing one copy of that saddle from the site that its barrier counts from, by transition-state theory with no tunnelling or recrossing. Every method takes r²SCAN+rVV10's prefactors, which treat the adatom alone, on a held slab, as a quantum harmonic oscillator. The prefactors haven't been checked against measurements, and an error of 0.1 eV in a barrier changes a rate 49-fold at 25 °C and 5.6-fold at 400 °C.", "hopping, in the easiest direction": {"prefactor": "2.2e12, 2.2e12, 2.2e12, 2.2e12 (from vibrations of 1.1, 2.8 and 4.3 THz at the site, and 1.5 and 3.9 THz across the saddle)", "r²SCAN+rVV10": "6.9e6, 8.7e7, 1.6e9, 8.0e9", "PBEsol": "2.0e1, 3.4e3, 1.1e6, 2.8e7", "RPBE": "5.4e2, 4.6e4, 7.3e6, 1.2e8", "fastest_over_slowest": "3.4e5, 2.6e4, 1.4e3, 2.8e2"}}, "routes_in_r²SCAN+rVV10": {"barrier for hopping, in the easiest direction": "Routes of this height span the whole plane. On the corrected potential one of them has 4 moves, of 1.0, 2.7, 1.0 and 1.4 Å, and advances by (2.5, -4.4) Å."}, "sites_and_saddles_in_r²SCAN+rVV10": {"lowest site": {"place": "a bridge", "nearest_neighbours_A": "1 Si at 2.45, 1 Cu at 2.53, 1 Cu at 2.79, 1 Cu at 2.92", "height_over_the_clean_slab's_outermost_atom_A": 1.95, "most_displaced_atom_of_the_slab": "Cu, by 0.19 Å", "adatom's_Bader_charge_e": 0.35, "adatom's_Hirshfeld_moment_muB": 3.82, "cell's_moment_muB": 3.7, "change_in_the_work_function_eV": -0.93, "atoms_around_the_adatom_A": "Mo 0.00 0.00 0.00; Si -0.77 -1.10 -2.05; Cu 0.66 1.36 -2.03; Cu 1.80 -0.94 -1.91; Cu -1.89 1.18 -1.88; Cu 0.57 -3.18 -1.94; Cu 3.11 1.19 -1.91; Cu -3.24 -0.98 -1.95; Cu -0.71 3.40 -1.92; Cu -0.68 0.47 -4.01"}, "saddle of the hop": {"energy_over_the_lowest_site_eV": 0.326, "place": "an hcp hollow (above an atom of the second layer)", "nearest_neighbours_A": "2 Cu at 2.61, 1 Cu at 2.66", "height_over_the_clean_slab's_outermost_atom_A": 2.15, "most_displaced_atom_of_the_slab": "Cu, by 0.04 Å", "adatom's_Bader_charge_e": 0.43, "adatom's_Hirshfeld_moment_muB": 4.39, "cell's_moment_muB": 4.48, "change_in_the_work_function_eV": -0.92, "adatom's_rough_share_of_the_motion_along_the_path": 0.89, "atoms_around_the_adatom_A": "Mo 0.00 0.00 0.00; Cu -1.19 0.79 -2.18; Cu 0.09 -1.44 -2.18; Cu 1.36 0.78 -2.15; Si -2.43 -1.41 -2.14; Si 0.09 2.96 -2.15; Si 2.61 -1.41 -2.15"}}, "clean_surface": {"work_function_eV": {"r²SCAN+rVV10": 4.91, "PBEsol": 4.9, "RPBE": 4.6}, "top_layer's_d_band_centre_from_the_Fermi_level_eV": {"r²SCAN+rVV10": {"Cu": -2.83}}}, "free_atom": {"moment_muB": {"r²SCAN+rVV10": 6.0, "PBEsol": 6.0, "RPBE": 6.0}}, "notes_on_the_results": {"doubts": ["The methods give the adatom unlike spins at its lowest site, with 3.8 μB in r²SCAN+rVV10, 2.0 μB in PBEsol and 2.9 μB in RPBE."]}, "run_times": ["r²SCAN+rVV10 relaxation of a bulk metal in the DFT code (1 atoms): 8 s on 8 vCPUs (AMD EPYC).", "r²SCAN+rVV10 relaxation of a clean slab (64 atoms): 401 s on 16 vCPUs (AMD EPYC).", "search for sites and paths on the learned potential PET-MAD-S v1.6.0 (65 atoms): 191 s on 8 vCPUs (Intel Xeon).", "r²SCAN+rVV10 single points that steer the search in the DFT code, 8 runs (65 atoms): 111 to 199 s each on 16 vCPUs (AMD EPYC, Intel Xeon).", "search for sites and paths on the learned potential PET-OMat-S v1.0.0, corrected to the DFT points so far, 4 runs (65 atoms): 74 to 199 s each on 8 vCPUs (AMD EPYC, Intel Xeon).", "r²SCAN+rVV10 points that settle a minimum, and its search for lower states, in the DFT code, 2 runs (65 atoms): 226 to 345 s each on 16 vCPUs (AMD EPYC).", "r²SCAN+rVV10 points that settle a saddle, and its search for lower states, in the DFT code (65 atoms): 352 s on 16 vCPUs (AMD EPYC).", "r²SCAN+rVV10 single point of a clean slab, with the search for lower states, in the DFT code (64 atoms): 269 s on 16 vCPUs (AMD EPYC).", "r²SCAN+rVV10 states of a free atom in the DFT code (1 atoms): 25 s on 8 vCPUs (AMD EPYC).", "r²SCAN+rVV10 single points for the adatom's vibrations in the DFT code, 2 runs (65 atoms): 427 to 469 s each on 16 vCPUs (Intel Xeon).", "PBEsol relaxation of a bulk metal in the DFT code (1 atoms): 7 s on 8 vCPUs (AMD EPYC).", "PBEsol relaxation of a clean slab, 2 runs (64 atoms): 18 to 155 s each on 16 vCPUs (AMD EPYC).", "PBEsol single point of a clean slab, with the search for lower states, in the DFT code (64 atoms): 129 s on 16 vCPUs (AMD EPYC).", "PBEsol states of a free atom in the DFT code (1 atoms): 10 s on 8 vCPUs (AMD EPYC).", "PBEsol points that settle a minimum, and its search for lower states, in the DFT code (65 atoms): 555 s on 16 vCPUs (Intel Xeon).", "PBEsol points that settle a saddle, and its search for lower states, in the DFT code (65 atoms): 350 s on 16 vCPUs (Intel Xeon).", "RPBE relaxation of a bulk metal in the DFT code (1 atoms): 6 s on 8 vCPUs (AMD EPYC).", "RPBE relaxation of a clean slab, 2 runs (64 atoms): 25 to 197 s each on 16 vCPUs (AMD EPYC).", "RPBE single point of a clean slab, with the search for lower states, in the DFT code (64 atoms): 148 s on 16 vCPUs (AMD EPYC).", "RPBE states of a free atom in the DFT code (1 atoms): 9 s on 8 vCPUs (AMD EPYC).", "RPBE points that settle a minimum, and its search for lower states, in the DFT code (65 atoms): 368 s on 16 vCPUs (Intel Xeon).", "RPBE points that settle a saddle, and its search for lower states, in the DFT code (65 atoms): 318 s on 16 vCPUs (AMD EPYC)."]}